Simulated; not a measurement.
{"formula": "CaFe4O6", "space_group": "Cmcm", "property": "magnetic ground state among collinear orders", "method": {"name": "r²SCAN+U (U = 2.5 eV on Fe)", "program": "dft", "known_error": "On oxides and halides with a U in our tests, it told rightly whether a magnet has a net moment or is an antiferromagnet in 158 of 184, missed measured ordered moments by 0.3 μB on average, and gave an order to 10 of 11 that really have none. Its competing phases and elements may have used one too. Put on one zero, their energies agreed within 0.13 meV per atom in nine of ten, but about one magnetic run in fifty ended in another state."}, "notes": ["The moments are spins alone, and a site's is that within a sphere whose radius is about 0.4 of its atom's shortest bond.", "A label such as Fe1 counts that element's sites, in the structure's order.", "In our tests on oxides, the gap in r²SCAN with a U missed measured ones by 0.5 eV on average, and was about as often too wide as too narrow."], "caution": "Some of these results are doubtful; see the notes after them.", "values": {"magnetic_order": "antiferromagnetic", "kind_of_order_is_decided_in_this_method": true, "net_moment_μB_per_formula_unit": 0.0, "site_moments_μB": {"Fe1": [3.87, -3.87], "Fe2": [3.35, -3.35], "O3": [0.03, -0.03], "O4": [0.04, -0.04]}, "list_of_orders": [{"order": "the ground state's order (spins opposed in none of the Fe1–Fe2 pairs at 3.03 Å, all of the Fe1–Fe1 pairs at 3.04 Å, all of the Fe2–Fe2 pairs at 3.04 Å, none at 3.08 Å, half at 3.09 Å, all of the Fe1–Fe1 pairs at 3.54 Å, all of the Fe1–Fe2 pairs at 4.30 Å and all of the Fe2–Fe2 pairs at 4.33 Å)", "energy_meV_per_magnetic_atom": -81}, {"order": "spins opposed in all of the Fe1–Fe2 pairs at 3.03 Å, none of the Fe1–Fe1 pairs at 3.04 Å, none of the Fe2–Fe2 pairs at 3.04 Å, all at 3.08 Å, all at 3.09 Å, all of the Fe1–Fe1 pairs at 3.54 Å, all of the Fe1–Fe2 pairs at 4.30 Å and all of the Fe2–Fe2 pairs at 4.33 Å", "energy_meV_per_magnetic_atom": -73}, {"order": "spins opposed in all of the Fe1–Fe2 pairs at 3.03 Å, none of the Fe1–Fe1 pairs at 3.04 Å, none of the Fe2–Fe2 pairs at 3.04 Å, all at 3.08 Å, none at 3.09 Å, all of the Fe1–Fe1 pairs at 3.54 Å, all of the Fe1–Fe2 pairs at 4.30 Å and all of the Fe2–Fe2 pairs at 4.33 Å", "energy_meV_per_magnetic_atom": -65}, {"order": "parallel spins", "energy_meV_per_magnetic_atom": 0}]}, "structure": {"cell": {"a": 3.057, "b": 10.132, "c": 15.07}, "sites": [["Ca", "4c", 0, 0.163, 0.25], ["Fe", "8f", 0, 0.0905, 0.633], ["Fe", "8f", 0, 0.3609, 0.5439], ["O", "4a", 0, 0, 0], ["O", "4c", 0, 0.8326, 0.25], ["O", "8f", 0, 0.2888, 0.085], ["O", "8f", 0, 0.4591, 0.657]], "relaxed_in": "r²SCAN+U (U = 2.5 eV on Fe)", "starting_structure": "a measured one from the Crystallography Open Database"}, "ground_state": {"method": "r²SCAN+U", "program": "dft", "energy_above_hull_meV_per_atom": 22}, "notes_on_the_results": {"notes": ["By their coarse meshes of k-points, the list's energies can be several meV off.", "The lowest calculated mixture of competing phases rests on the fitted energy of Fe, with which that metal's compounds are usually off by 0.1 eV for each of its atoms, and seldom by over 0.3. Alloys and other metal-rich compounds of Fe are left out in r²SCAN+U, and one of them might lower the mixture.", "Spins are opposed in half of the Fe2–Fe2 pairs at 3.02 Å and in none of the Fe1–Fe2 pairs at 3.05 Å. The pairs that O bridges at over 140° are Fe–O–Fe at 4.32 to 4.41 Å (173 to 180°), all opposed.", "This is the lowest state found from 61 collinear starts. The list's distances and energies, per Fe, are from rougher runs with fewer k-points, on the structure relaxed from parallel spins. With the two compared states relaxed and with the full k-points, this state lies 87 meV per Fe below parallel spins. The list leaves out further states, from −60 up.", "In its magnetic order, a distortion shifts atoms by up to 0.02 Å, which is averaged out in the structure that is given. Before that averaging, Fe1 has 6 O at 1.93 to 2.20 Å.", "The electrons with a U may settle in several states, and this is the lowest that a search found in this cell."]}}